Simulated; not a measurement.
{"kind": "a ferroelectric domain wall's energy and its barrier to moving", "material": "LiTaO₃", "phase": "the lithium niobate structure (R3c, on hexagonal axes), whose non-polar parent is R-3c", "condition": "a bulk crystal strained across its polar axis, by −2% in both directions, with c relaxed, as in a film", "wall": "180° wall on (10-10), the X wall", "method": "Plane-wave PAW DFT at 0 K, with no applied field and no zero-point energy, in our DFT code, whose builds are named with the runs below. The main method is r²SCAN+rVV10, on whose forces the structures were relaxed. The periodic cell has 170 sites and two walls, and is 25 Å long. Its first two vectors are the single domain's, and its third was free, under that domain's own stress, so that the energies are enthalpies. The two domains were joined at a plane and relaxed, from 2 starts. The learned potential PET-MAD then relaxed 15 shaken or shifted copies of one wall, and DFT tried 2 of the other forms that it found. The step is a climbing elastic band of 15 images, on which one wall moves by 1.45 Å to its next like place, everywhere at once. PET-MAD relaxed 2 starting paths, and DFT 2 of them, with steps that the potential proposed. Since the path can have several humps, each method's barrier is its highest single point among the images that lie over 60% of the way up its band, or up the main method's, less any that ties with the top. LDA and HSE06 may have a lower path of their own, or a higher point between two images. All that was done again in r²SCAN and PBEsol, each from its own relaxed crystal. The values in LDA and HSE06 are single points on the main method's structures, stretched to each one's own lattice, which tend to agree better than separate relaxations would. Our DFT code's energies are on a 2×4×1 k-mesh through Γ, where the relaxations had it shifted, at a cutoff of 540 eV (510 in HSE06). Its search for lower electronic states was on for each of those points, which were closed shells, without spin. A real wall moves far more easily, by small nuclei and with the help of heat.", "numerical_checks": "In a few early wurtzites and PbTiO₃, VASP's wall energies and barriers on the same structures lay within 3% of these. In 19 walls a search three times as wide changed no energy by over 0.1%, and lowered no barrier by over 3.4 mJ/m² (7%). In short cells of 17 wurtzites and PbTiO₃ the RPA's wall energies lay 3 to 14% over r²SCAN's, and its barriers within 9%. In AgI, CuI and CuBr its energies were 25 to 290% higher, and its barriers up to 41%. In nine fluorites its energies lay within 3%, but for the Pbca wall's, which were about 10 mJ/m² (35 to 71%) lower, and its barriers were up to 54% higher. In longer cells GaN's values moved by under 1%, and the energy and barrier of PbTiO₃'s 90° wall by 1.5 and 11%.", "series": ["The 180° wall on (10-10), the X wall, in bulk LiTaO₃ that is strained across its polar axis, changing the biaxial strain"], "lab_check": "No measured barrier or binding energy was found, nor any directly measured wall energy, so those are unchecked. The main method met all three marks on walls' structure, which were set beforehand. Across LiNbO₃'s Y wall Nb's shift changes by 55.5 pm, against an imaged 55 (1% more), and goes from −90% to +90% in 4.8 Å, against 2.6 to 5.2 (arXiv:1807.06525). The Y wall is 11% lower than the X wall, and is the one that real domains favour (as quoted in arXiv:1611.02059).", "doubts": ["Some of these results are doubtful; see the notes after them."], "wall_energy_mJ_per_m2": {"r²SCAN+rVV10": 110.7, "r²SCAN": 107.1, "PBEsol": 92.1, "LDA": 90.5, "HSE06": 97.5}, "barrier_to_one_step_mJ_per_m2": {"r²SCAN+rVV10": 24.8, "r²SCAN": 21.6, "PBEsol": 20.0, "LDA": 24.7, "HSE06": 17.3}, "agreement": "The methods agree on the sign of the wall's energy, and span 18% of the largest value. The methods agree on the sign of the barrier, and span 30% of the largest value.", "frame": "The wall lies in the xy plane, with the domain A above it and B below, and a step moves it upwards, so that B grows. From the non-polar parent, A's cations are shifted against its anions towards +x, and B's towards −x, and at a 90° wall both towards +z as well. A row is a line of atoms along x.", "in_r²SCAN+rVV10": {"single_domain": {"lattice_Å": {"a": 5.014, "c": 13.94}, "tensile_stress_GPa": {"a": -5.4, "c": 0.0}, "change_of_polarisation_as_the_wall_passes_by_Berry_phases_µC_per_cm2": 132.2}, "expansion_across_the_wall_pm": 1, "offset_of_A's_Ta_lattice_from_B's_along_x_and_y_pm": [17, 0], "width_2ξ_of_a_tanh_profile_Å": 1.9, "largest_polar_shift_along_y_in_the_wall_Å": 0.0, "rows_across_the_wall": {"columns": "element, height above the wall (Å), shift along x (Å) from the middle of its 6 oxygens, or for Li of the triangle that it passes through", "rows": ["Ta -5.1 -0.198", "Li -5.1 -0.709", "Ta -3.6 -0.180", "Li -3.6 -0.707", "Ta -2.2 -0.152", "Li -2.2 -0.650", "Ta -0.7 -0.099", "Li -0.7 -0.629", "Ta 0.7 0.099", "Li 0.7 0.629", "Ta 2.2 0.152", "Li 2.2 0.649", "Ta 3.6 0.181", "Li 3.6 0.708", "Ta 5.1 0.201", "Li 5.1 0.705"]}, "bonds_and_charges": {"about": "An ion's neighbours are the counter-ions within 1.27 times the mean of its three shortest bonds.", "in_a_domain": {"Li": {"ions_by_number_of_neighbours": {"6": 2}, "shortest_mean_longest_bond_Å": [1.968, 2.101, 2.233], "least_and_most_Bader_charge": [0.9, 0.9]}, "Ta": {"ions_by_number_of_neighbours": {"6": 2}, "shortest_mean_longest_bond_Å": [1.903, 1.984, 2.065], "least_and_most_Bader_charge": [3.04, 3.04]}, "O": {"least_and_most_Bader_charge": [-1.32, -1.31]}}, "within_2.9_Å_of_the_wall": {"O": {"least_and_most_Bader_charge": [-1.36, -1.28]}, "Li": {"ions_by_number_of_neighbours": {"6": 8}, "shortest_mean_longest_bond_Å": [1.939, 2.117, 2.374], "least_and_most_Bader_charge": [0.9, 0.9]}, "Ta": {"ions_by_number_of_neighbours": {"6": 8}, "shortest_mean_longest_bond_Å": [1.913, 1.978, 2.058], "least_and_most_Bader_charge": [3.05, 3.07]}}, "the_same_at_the_top_of_the_step": {"O": {"least_and_most_Bader_charge": [-1.36, -1.28]}, "Li": {"ions_by_number_of_neighbours": {"3": 1, "6": 7}, "shortest_mean_longest_bond_Å": [1.865, 2.101, 2.426], "least_and_most_Bader_charge": [0.9, 0.9]}, "Ta": {"ions_by_number_of_neighbours": {"6": 8}, "shortest_mean_longest_bond_Å": [1.908, 1.977, 2.077], "least_and_most_Bader_charge": [3.05, 3.07]}}}, "step": {"wall's_area_in_the_cell_Å2": 69.9, "images'_energies_meV": [0, 14, 43, 75, 99, 108, 103, 89, 80, 91, 104, 108, 98, 74, 42, 13, 0], "share_of_the_step's_dipole_by_formal_charges": [0.0, 0.06, 0.11, 0.17, 0.24, 0.3, 0.36, 0.43, 0.51, 0.58, 0.64, 0.7, 0.77, 0.83, 0.89, 0.94, 1.0], "furthest_move": "Li, by 1.24 Å", "field_that_would_tilt_every_image_below_the_start_to_first_order_MV_per_cm": 5.2}}, "in_r²SCAN": {"lattice_Å": {"a": 5.035, "c": 13.973}, "tensile_stress_GPa": {"a": -5.3, "c": 0.0}, "change_of_polarisation_as_the_wall_passes_by_Berry_phases_µC_per_cm2": 131.5, "width_2ξ_Å": 1.9}, "in_PBEsol": {"lattice_Å": {"a": 5.036, "c": 13.947}, "tensile_stress_GPa": {"a": -5.0, "c": 0.0}, "change_of_polarisation_as_the_wall_passes_by_Berry_phases_µC_per_cm2": 127.9, "width_2ξ_Å": 1.9}, "band_edges": {"about": "On the k-mesh, with the potentials lined up in the middles of the domains.", "r²SCAN+rVV10": {"gap_of_a_single_domain_eV": 4.433, "gap_of_the_cell_with_walls_eV": 4.005, "shifts_of_its_valence_and_conduction_edges_eV": [0.06, -0.37]}, "HSE06": {"gap_of_a_single_domain_eV": 5.487, "gap_of_the_cell_with_walls_eV": 5.059, "shifts_of_its_valence_and_conduction_edges_eV": [0.06, -0.37]}}, "structure_in_r²SCAN+rVV10": {"about": "The atoms within 5.5 Å of the plane where the domains were joined, in Å.", "cell": [[13.94, 0.0, 0.0], [0.0, 5.014, 0.0], [4.651, 2.507, 24.637]], "atoms": ["O 12.755 0.820 -5.238", "O 5.785 4.098 -5.238", "Li 2.752 2.465 -5.063", "Li 9.722 2.454 -5.063", "Ta -0.225 2.458 -5.069", "Ta 6.745 2.461 -5.069", "O 3.463 0.631 -5.020", "O 10.433 4.287 -5.020", "O 8.105 0.913 -4.958", "O 1.134 4.006 -4.958", "O 8.109 3.329 -3.795", "O 1.138 1.590 -3.795", "Li 12.035 -0.047 -3.621", "Li 5.065 -0.048 -3.621", "Ta 9.086 -0.049 -3.638", "Ta 2.115 -0.046 -3.638", "O 12.741 3.128 -3.575", "O 5.771 1.791 -3.575", "O 3.461 3.430 -3.500", "O 10.432 1.489 -3.500", "O 3.447 0.842 -2.340", "O 10.417 4.077 -2.340", "Li 7.425 2.463 -2.171", "Li 0.455 2.456 -2.171", "Ta 4.444 2.465 -2.152", "Ta 11.414 2.454 -2.153", "O 8.100 0.611 -2.129", "O 1.129 4.308 -2.129", "O 12.730 0.901 -2.072", "O 5.759 4.017 -2.072", "O 12.740 3.324 -0.897", "O 5.770 1.594 -0.897", "Li 2.730 -0.033 -0.762", "Li 9.700 -0.062 -0.762", "Ta -0.187 -0.043 -0.741", "Ta 6.783 -0.053 -0.741", "O 3.367 3.147 -0.709", "O 10.337 1.771 -0.709", "O 8.017 3.413 -0.562", "O 1.047 1.505 -0.562", "O 7.985 0.906 0.562", "O 1.015 4.012 0.562", "Li 13.272 2.474 0.764", "Li 6.302 2.444 0.764", "Ta 9.219 2.454 0.742", "Ta 2.249 2.464 0.742", "O 12.636 0.641 0.709", "O 5.666 4.278 0.709", "O 3.262 0.817 0.897", "O 10.232 4.102 0.897", "O 3.272 3.408 2.073", "O 10.243 1.511 2.073", "Li 8.576 4.970 2.171", "Li 1.606 4.963 2.171", "Ta 4.588 4.961 2.152", "Ta 11.558 4.972 2.152", "O 7.902 3.118 2.130", "O 0.932 1.801 2.131", "O 12.555 3.350 2.342", "O 5.585 1.569 2.342", "O 12.540 0.923 3.500", "O 5.570 3.995 3.500", "Li 3.969 2.461 3.625", "Li 10.939 2.458 3.625", "Ta 13.887 2.460 3.641", "Ta 6.917 2.459 3.641", "O 3.262 0.621 3.574", "O 10.232 4.297 3.574", "O 7.893 0.822 3.794", "O 0.923 4.097 3.794", "O 7.896 3.422 4.959", "O 0.926 1.496 4.959", "Li 13.245 4.971 5.060", "Li 6.275 4.962 5.060", "Ta 9.260 4.970 5.066", "Ta 2.289 4.963 5.066", "O 12.540 3.136 5.025", "O 5.569 1.783 5.025", "O 3.248 3.328 5.242", "O 10.218 1.590 5.242"]}, "notes_on_the_results": {"doubts": ["In r²SCAN+rVV10: The cell's two walls aren't alike, so the energy rests on their mean, while the step is one's."]}, "run_times": ["r²SCAN+rVV10 relaxation of the unit cell in our DFT code, with starts or steps proposed by the learned potential PET-MAD, and its Berry phases, 2 runs (10 atoms): 64 to 69 s each on 8 vCPUs (AMD EPYC).", "r²SCAN+rVV10 relaxations and elastic bands of a clean wall in our DFT code, with starts or steps proposed by the learned potential PET-MAD (170 atoms): 2,667 s on 16 vCPUs (AMD EPYC).", "r²SCAN+rVV10 elastic band in our DFT code, repeated with more images, with starts or steps proposed by the learned potential PET-MAD (170 atoms): 1,768 s on 16 vCPUs (AMD EPYC).", "r²SCAN+rVV10 single points in our DFT code, with a search for lower electronic states (170 atoms): 2,489 s on 16 vCPUs (AMD EPYC).", "LDA relaxation of the unit cell in our DFT code, with starts or steps proposed by the learned potential PET-MAD, and its Berry phases, 2 runs (10 atoms): 52 to 68 s each on 8 vCPUs (AMD EPYC).", "LDA single points in our DFT code, with a search for lower electronic states (170 atoms): 1,298 s on 16 vCPUs (Intel Xeon).", "HSE06 relaxation of the unit cell in our DFT code, with starts or steps proposed by the learned potential PET-MAD, 2 runs (10 atoms): 95 to 141 s each on 8 vCPUs (AMD EPYC).", "HSE06 single points in our DFT code, with a search for lower electronic states (170 atoms): 370 s on one H100.", "r²SCAN relaxation of the unit cell in our DFT code, with starts or steps proposed by the learned potential PET-MAD, and its Berry phases, 2 runs (10 atoms): 69 to 80 s each on 8 vCPUs (AMD EPYC).", "r²SCAN relaxations and elastic bands of a clean wall in our DFT code, with starts or steps proposed by the learned potential PET-MAD (170 atoms): 2,671 s on 16 vCPUs (AMD EPYC).", "r²SCAN elastic band in our DFT code, repeated with more images, with starts or steps proposed by the learned potential PET-MAD (170 atoms): 2,351 s on 16 vCPUs (Intel Xeon).", "r²SCAN single points in our DFT code, with a search for lower electronic states (170 atoms): 2,046 s on 16 vCPUs (AMD EPYC).", "PBEsol relaxation of the unit cell in our DFT code, with starts or steps proposed by the learned potential PET-MAD, and its Berry phases, 2 runs (10 atoms): 59 to 60 s each on 8 vCPUs (AMD EPYC).", "PBEsol relaxations and elastic bands of a clean wall in our DFT code, with starts or steps proposed by the learned potential PET-MAD (170 atoms): 2,232 s on 16 vCPUs (AMD EPYC).", "PBEsol elastic band in our DFT code, repeated with more images, with starts or steps proposed by the learned potential PET-MAD (170 atoms): 4,064 s on 16 vCPUs (Intel Xeon).", "PBEsol single points in our DFT code, with a search for lower electronic states (170 atoms): 968 s on 16 vCPUs (Intel Xeon)."]}